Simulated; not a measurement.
{"formula": "Mo2Rh4Pt3", "space_group": "C2/m", "property": "optical response and colour of a metal", "method": {"name": "r²SCAN", "program": "dft", "known_error": "In our tests on 21 metals, its reflectance near 633 nm missed the measured one by 4 percentage points in the median, but by 19 to 28 in copper, TiN and AuAl₂, and in an earlier test by 38 in VN."}, "notes": ["The spectrum is that of independent particles, without local fields or spin–orbit coupling. The free electrons' damping isn't calculated, but taken as 0.1 eV. The transitions between bands are smeared by 0.1 eV, and their lifetimes, which would smooth peaks and dips, are left out.", "A reflectance is a flat surface's at normal incidence, and the colour is that of its mirror reflection in daylight. They and ε are means over polarisations. The film is free-standing and has that mean ε, and the sunlight is AM1.5G. The sphere is far smaller than the wavelength, and a value for a range is a mean over photon energy.", "The lowest plasmon is taken as the first energy at which ε₁ rises through zero with an ε₂ under 2, or under 5 if that zero is sharp."], "values": {"unscreened_plasma_energy_of_free_electrons_eV": 4.31, "least_unscreened_plasma_energy_over_polarisations_eV": 3.41, "polarisation_of_plasmon_and_onset": "in the direction in which the crystal conducts best", "lowest_plasmon_eV": null, "interband_onset_eV": null, "reflectance_percent": {"450 nm": 70, "550 nm": 71, "633 nm": 72, "650 nm": 72}, "permittivity_at_633_nm": {"ε1": -17, "ε2": 43}, "interband_ε2": {"0.5 eV": 199, "0.75 eV": 100, "1 eV": 71, "1.25 eV": 62, "1.5 eV": 59, "2 eV": 42, "3 eV": 22, "5 eV": 6.2}, "plasmonic_quality_−ε1/ε2_at_633_nm": 0.39, "colour_CIELAB": {"L*": 88, "a*": 0, "b*": 1, "C*": 1}, "sunlight_absorbed_by_an_opaque_piece_percent": 26, "daylight_through_a_10_nm_film_percent": 9, "width_of_hyperbolic_range_eV": 0.0, "absorption_of_a_small_sphere_in_water_um2_per_um3": {"400 to 700 nm": 7.3, "700 to 1350 nm": 2.2}, "mean_interband_ε2_from_800_to_2500_nm": 87}, "structure": {"cell": {"a": 11.66, "b": 3.886, "c": 6.109, "beta": 108.43}, "sites": [["Mo", "4i", 0.3337, 0, 0.9957], ["Rh", "4i", 0.2185, 0, 0.3161], ["Rh", "4i", 0.4431, 0, 0.6749], ["Pt", "2a", 0, 0, 0], ["Pt", "4i", 0.1148, 0, 0.6688]], "relaxed_in": "r²SCAN", "starting_structure": "a calculated one from the Alexandria database"}, "ground_state": {"method": "r²SCAN", "program": "dft", "energy_above_hull_meV_per_atom": 63, "magnetic_order": "none"}, "notes_on_the_results": {"notes": ["The free electrons' plasma energy is 4.31 eV (5.0 along b, 4.4 at 32° from a and 3.4 at 14° from c). The plasmon is given for light polarised in the direction in which the crystal conducts best. That polarisation's ε₁ first rises through zero at 9.33 eV, but with an ε₂ of 2.5 that is too damped to count as a plasmon. With such a loss a zero counts only if its width is under a fifth of its energy, and this one's width is 4.51 eV. That polarisation has no plasmon up to 24 eV.", "For light polarised in the direction in which the crystal conducts best, the ε₂ of the transitions between bands is already over 1 at 0.3 eV, the lowest energy that is looked at, so no onset is given.", "At 633 nm, depending on the polarisation, the reflectance runs from 71 to 73%, a contrast of 2 points.", "The absorption of a small sphere of it in water has no strong, clear peak between 0.5 and 5 eV, but rises to 61 μm² per μm³ by 5 eV. The sphere's plasmon needs ε₁ near −3.5 and a small ε₂.", "From 1.11 eV to 1.46 eV, ε₁ is negative for one polarisation and positive for another. But to count as hyperbolic it has to be larger in size than ε₂ in both, and no such range is 0.05 eV wide. Within that stretch it comes nearest at 1.36 eV, where ε is −22 + 57i along b and 4.5 + 69i at 11° from c."]}, "run_times": {"this_property": ["r²SCAN single point with independent-particle optics (9 atoms, 525 k-points, 163 bands, k·p interpolation between the k-points): 69 s on 16 vCPUs (AMD EPYC)."]}}